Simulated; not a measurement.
{"formula": "CaGe2", "space_group": "P6_3mc", "property": "optical response and colour of a metal", "method": {"name": "r²SCAN", "program": "dft", "known_error": "In our tests on 21 metals, its reflectance near 633 nm missed the measured one by 4 percentage points in the median, but by 19 to 28 in copper, TiN and AuAl₂, and in an earlier test by 38 in VN."}, "notes": ["The spectrum is that of independent particles, without local fields or spin–orbit coupling. The free electrons' damping isn't calculated, but taken as 0.1 eV. The transitions between bands are smeared by 0.1 eV, and their lifetimes, which would smooth peaks and dips, are left out.", "A reflectance is a flat surface's at normal incidence, and the colour is that of its mirror reflection in daylight. They and ε are means over polarisations. The film is free-standing and has that mean ε, and the sunlight is AM1.5G. The sphere is far smaller than the wavelength, and a value for a range is a mean over photon energy.", "The lowest plasmon is taken as the first energy at which ε₁ rises through zero with an ε₂ under 2, or under 5 if that zero is sharp. The strongest peak of energy loss can lie far higher. Over 8 eV ε₁ often grazes zero, so the plasmon can be many eV wide, and another zero could have counted. Its energy hasn't been tested against measurement."], "structure": {"cell": {"a": 4.001, "c": 10.148}, "sites": [["Ca", "2b", "1/3", "2/3", 0], ["Ge", "2a", 0, 0, 0.2077], ["Ge", "2b", "1/3", "2/3", 0.3124]], "relaxed_in": "r²SCAN", "starting_structure": "a calculated one from the Materials Project"}, "values": {"unscreened_plasma_energy_of_free_electrons_eV": 1.51, "least_unscreened_plasma_energy_over_polarisations_eV": 1.43, "polarisation_of_plasmon_and_onset": "none, as they are those of the mean ε", "lowest_plasmon_eV": 14.33, "interband_onset_eV": 0.58, "reflectance_percent": {"450 nm": 50, "550 nm": 46, "633 nm": 45, "650 nm": 44}, "permittivity_at_633_nm": {"ε1": 21, "ε2": 11}, "interband_ε2": {"0.5 eV": 0.78, "0.75 eV": 1.3, "1 eV": 2.6, "1.25 eV": 4.6, "1.5 eV": 6.5, "2 eV": 12, "3 eV": 26, "5 eV": 9.4}, "colour_CIELAB": {"L*": 74, "a*": 1, "b*": -4, "C*": 4}, "sunlight_absorbed_by_an_opaque_piece_percent": 57, "daylight_through_a_10_nm_film_percent": 24, "width_of_hyperbolic_range_eV": 0.0, "absorption_of_a_small_sphere_in_water_um2_per_um3": {"400 to 700 nm": 6.2, "700 to 1350 nm": 1.5}, "mean_interband_ε2_from_800_to_2500_nm": 3.2}, "ground_state": {"method": "r²SCAN", "program": "dft", "energy_above_hull_meV_per_atom": 0, "magnetic_order": "none"}, "notes_on_the_results": {"notes": ["The free electrons' plasma energy is 1.51 eV (1.6 across c and 1.4 along c). The mean ε₁ first rises through zero at 0.36 eV, but with an ε₂ of 5.3 that is too damped to count as a plasmon. The lowest zero that is sharp, or has little loss, is the plasmon at 14.33 eV.", "Up to 8 eV, the mean ε₂ of the transitions between bands has a local peak of 32 at 3.2 eV. It first reaches 1 at 0.58 eV. A clear window, in which it stays under 1 just above the plasmon, is looked for only where the plasmon lies under 5 eV.", "At 633 nm, depending on the polarisation, it reflects 46% across c and 42% along c, a contrast of 5 points by the unrounded values.", "The absorption of a small sphere of it in water has no strong, clear peak between 0.5 and 5 eV, but rises to 55 μm² per μm³ by 5 eV. The sphere's plasmon needs ε₁ near −3.5 and a small ε₂.", "From 3.25 eV to 4.83 eV, ε₁ is negative for one polarisation and positive for another. But to count as hyperbolic it has to be larger in size than ε₂ in both, and no such range is 0.05 eV wide. Within that stretch it comes nearest at 3.92 eV, where ε is −5.5 + 13i across c and 3.5 + 11i along c."]}, "run_times": {"this_property": ["r²SCAN single point with independent-particle optics (6 atoms, 605 k-points, 50 empty bands): 31 min on 4 vCPUs (AMD EPYC)."]}}